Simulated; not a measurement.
{"formula": "RbCuAuCl6", "space_group": "P1", "property": "relaxed structure and formation energy", "method": {"name": "r²SCAN+rVV10", "program": "dft"}, "notes": ["DFT took every step of the relaxation. No distortion of lower symmetry was looked for, except any that an order of spins or orbitals brings, so the crystal may be unstable against one.", "The values with spin–orbit coupling rest on a further run, with no atom moved and the spins started along c. All the others leave it out.", "The hull is built from a list of measured and predicted phases of these elements, in the same method. Most of those were relaxed by a learned potential and then loosely by DFT, which in a few left the potential's cell as it was.", "In our tests the cohesive energies of 22 transition metals missed by 0.4 eV per atom on average, and a compound carries its elements' errors in proportion.", "A label such as Cl1 counts that element's sites, in the structure's order.", "The formation energy is relative to bcc Rb, fcc Cu, fcc Au and Cl₂ molecules.", "Our list of phases has no other structure of this formula, so none was compared.", "r²SCAN binds monovalent Cu in halides too weakly against divalent Cu and the metal, by 0.3 to 0.5 eV for each Cu atom in our tests against measurement. So it makes the real CuCl, CuBr and CuI unstable, and halides with less Cu too stable.", "Without a U, the gap in r²SCAN+rVV10 of a compound with moments on an open d shell can be several times too narrow.", "r²SCAN+rVV10 can choose the wrong magnetic order, or give one to a crystal that really has none."], "caution": "Some of these results are doubtful; see the notes after them.", "structure": {"cell": {"a": 5.551, "b": 5.883, "c": 8.042, "alpha": 92.23, "beta": 92.94, "gamma": 110.27}, "sites": [["Rb", "1a", 0, 0, 0], ["Cu", "1a", 0.7628, 0.4633, 0.2688], ["Au", "1a", 0.4206, 0.5351, 0.5847], ["Cl", "1a", 0.0293, 0.3188, 0.674], ["Cl", "1a", 0.1696, 0.6114, 0.2118], ["Cl", "1a", 0.422, 0.2124, 0.4051], ["Cl", "1a", 0.4462, 0.8553, 0.7627], ["Cl", "1a", 0.6117, 0.3296, 0.0124], ["Cl", "1a", 0.8125, 0.7527, 0.4813]], "relaxed_in": "r²SCAN+rVV10", "before_relaxation": {"source": "a calculated one from the Alexandria database", "space_group": "P1", "cell": {"a": 6.056, "b": 6.644, "c": 8.199, "alpha": 93.23, "beta": 98.8, "gamma": 107.43}, "sites": [["Rb", "1a", 0, 0, 0], ["Cu", "1a", 0.684, 0.4505, 0.3164], ["Au", "1a", 0.3577, 0.5153, 0.6208], ["Cl", "1a", 0.009, 0.3112, 0.6881], ["Cl", "1a", 0.0234, 0.6479, 0.2648], ["Cl", "1a", 0.3562, 0.2498, 0.4179], ["Cl", "1a", 0.4005, 0.7845, 0.8257], ["Cl", "1a", 0.5931, 0.2151, 0.095], ["Cl", "1a", 0.7011, 0.7091, 0.5313]]}}, "values": {"formation_energy_eV_per_atom": -0.975, "energy_above_hull_meV_per_atom": 82, "cohesive_energy_eV_per_atom": 2.82, "band_gap_eV": 1.17, "gap_is_direct": false, "least_direct_gap_eV": 1.38, "density_g_per_cm3": 3.78, "volume_Å3_per_atom": 27.28, "magnetic_order": "ferromagnetic", "kind_of_order_is_decided_in_this_method": false, "net_moment_μB_per_formula_unit": 1.0, "formation_energy_with_spin_orbit_eV_per_atom": -0.981, "band_gap_with_spin_orbit_eV": 1.16, "dimensions_of_bonding": 3, "is_polar": true, "nearest_neighbours_Å": {"Cu–Cl": 2.19, "Au–Cl": 2.27, "Rb–Cl": 3.26}, "neighbours": {"Rb": "9 Cl at 3.26 to 3.81 Å and 1 Cu at 3.78 Å [2 more Cl at 4.24 to 4.32 Å]", "Cu": "4 Cl at 2.19 to 2.32 Å [CuCl₄, with angles of 87 to 154°]", "Au": "4 Cl at 2.27 to 2.34 Å [AuCl₄ square, angles 86 to 93°]", "Cl1": "1 Au at 2.27 Å and 1 Rb at 3.26 Å", "Cl2": "1 Cu at 2.20 Å and 2 Rb at 3.26 and 3.71 Å", "Cl3": "1 Cu at 2.32 Å, 1 Au at 2.34 Å (Cu–Cl–Au 92°) and 1 Rb at 3.81 Å", "Cl4": "1 Au at 2.28 Å and 2 Rb at 3.36 and 3.51 Å", "Cl5": "1 Cu at 2.19 Å and 3 Rb (1 at 3.27, 1 at 3.36 and 1 at 3.79 Å)", "Cl6": "1 Cu at 2.30 Å and 1 Au at 2.32 Å (Cu–Cl–Au 93°)"}, "shortest_distances_of_other_pairs_Å": {"Cu–Au": 3.35}, "lowest_mixture_of_other_formulas": [{"formula": "RbAuCl4", "space_group": "C2/c", "share_of_atoms": 0.667, "formation_energy_eV_per_atom": -1.184, "structure_is_from": "the Materials Project"}, {"formula": "CuCl2", "space_group": "C2/m", "share_of_atoms": 0.333, "formation_energy_eV_per_atom": -0.804, "structure_is_from": "the Materials Project"}], "energy_above_that_mixture_meV_per_atom": 82}, "notes_on_the_results": {"notes": ["The lowest orders that were compared lie within 1 meV per magnetic atom of each other, so in this method the crystal would order only below about 10 K, if at all, unless other pairs of spins couple more strongly.", "The crystal's relaxation moved far from the starting structure.", "Through its 4 Cl, Cu shares an edge with 1 Au. Through its 4 Cl, Au shares an edge with 1 Cu. That count leaves out Rb.", "Started from a learned potential's guess instead, DFT relaxes the crystal into another form, which isn't clearly lower.", "The magnetic order is undecided, since the lowest states are too close to rank with confidence.", "The band gap runs from the top of the valence bands at a point near k = (0.36, 0.27, 0.32) in the majority spin to the bottom of the conduction bands at a point near k = (−0.04, 0.29, 0.05) in the other. The least direct gap within one spin lies at a point near k = (0.02, 0.29, −0.35). Here k is in the reciprocal axes of the conventional cell."], "on_the_method": {"known_error": "On compounds with a large volume per atom in our tests, it missed measured formation enthalpies by 0.06 eV per atom and volumes by 1.7% on average. Its competing phases and elements may have used any of our builds. Put on one zero, their energies agreed within 0.13 meV per atom in nine of ten, but about one magnetic run in fifty ended in another state."}}, "run_times": {"relaxation_and_ground_state": ["The learned potential PET-MAD, first guess at the structure, which DFT may not use (9 atoms): 20 s on 4 vCPUs (Intel Xeon).", "r²SCAN+rVV10 single point, 7 runs (9 atoms): from 9 s (24 k-points, light settings) to 41 s (36 k-points, spin-polarised) on 4 vCPUs (Intel Xeon), summing to 2.2 min.", "r²SCAN+rVV10 single point, 32 runs (spin-polarised): from 5 s (9 atoms, 48 k-points, light settings) to 52 s (18 atoms, 84 k-points) on 16 vCPUs, summing to 10 min.", "r²SCAN+rVV10 relaxation, 5 runs (9 atoms, spin-polarised): from 9 s (24 k-points, 2 steps) to 45 s (75 k-points, 12 steps) on 16 vCPUs, summing to 99 s.", "r²SCAN+rVV10 single point with band energies, 4 runs (9 atoms, spin-polarised): from 13 s (24 k-points, bands at 24 k-points) to 64 s (168 k-points, bands at 176 k-points) on 16 vCPUs (Intel Xeon), summing to 2.4 min.", "r²SCAN+rVV10+SOC single point with band energies (9 atoms, 24 k-points, bands at 24 k-points): 28 s on 16 vCPUs (Intel Xeon).", "Together these used 4.1 vCPU-hours."]}}